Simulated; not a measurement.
{"material": "amorphous Si₇₄Al₁₈B₈ oxynitride with 48% N", "family": "silicate glasses and oxynitrides", "design": {"base": "Si", "second": "B", "second_percent": 8, "third": "Al", "third_percent": 18, "fourth": null, "fourth_percent": 0, "nitrogen": 48}, "nominal_atomic_percent": {"Al": 7.18, "B": 3.19, "N": 28.86, "O": 31.27, "Si": 29.5}, "method": "One cell of this glass, which learned potentials quenched from the melt and DFT then relaxed. One cell's values scatter about the glass's. Springs kept the hot anions from pairing. So fast a quench leaves more disorder than a real glass has, and the composition may really crystallise or unmix. VASP then calculated the cells in r²SCAN+rVV10 at one k-point, without spin. A cell counts as relaxed if no force is over 0.15 eV/Å. A learned potential proposes how the ions follow a strain or a field, and directions in which it slides are pinned. That can leave one cell's modulus a fifth too high. The moduli are Voigt's averages, an upper bound. Neighbours are counted within 1.32 times the cation's usual distance to its three nearest anions, and their means are over the cations. The mean bond length averages each kind of bond's median. The formation energy is from the elements' crystals and molecules, whose runs had their own cutoff and k-meshes, with no correction. The electrons' responses are plain r²SCAN's. The spectrum is of independent electrons on a finer mesh, with the empty bands raised by HSE06's shift. Tauc's line is fitted where α is 30,000 to 200,000 per cm, and no gap is given where it ends well below the cells' lowest transitions. The index is at 633 nm, from ε∞ in a finite field, with that spectrum's dispersion.", "check_against_measurements": {"summary": "Against measurements on dense films and bulk glasses of oxides and oxynitrides, this method's mean error, and its root-mean-square error in a change, were: density 1% low and 5% (45 cases); Young's modulus 18% low and 21% (29 cases); index 1% high and 3% (34 cases); dielectric constant κ 3% low and 37% (76 cases); Tauc gap 13% low and 23% (31 cases, and 1 with no value). Over amorphous materials of all sorts, they were 1% high and 2% for 50 bond lengths, and 1% high and 13% for 53 coordination numbers. No formation energy or thermal conductivity was compared.", "properties": {"density": {"bar": "met", "least_change_taken_as_resolved": "12%"}, "Young's modulus": {"bar": "missed, with an error in a change of 21% (23% among films), against a bar of 11% and 64% for predicting no change", "least_change_taken_as_resolved": "26%"}, "refractive index": {"bar": "missed, with an error in a change of 4.1% among films, against a bar of 3.5% and 19% for predicting no change", "least_change_taken_as_resolved": "7%"}, "dielectric constant κ": {"bar": "missed, with an error in a change of 37% (45% among films), against a bar of 15% and 90% for predicting no change", "least_change_taken_as_resolved": "45%"}, "Tauc gap": {"bar": "missed, with an error in a change of 23%, against a bar of 9% and 39% for predicting no change", "least_change_taken_as_resolved": "26%"}, "mean bond length": {"bar": "missed, with an error in a change of 2.7% among films, against a bar of 2% and 22% for predicting no change", "least_change_taken_as_resolved": "4%"}, "mean coordination number": {"bar": "missed, with an error in a change of 13% (15% among films), against a bar of 10% and 69% for predicting no change", "least_change_taken_as_resolved": "17%"}}}, "caution": "Some of these results are doubtful; see the notes after them.", "atoms_in_the_cell": {"Al": 7, "B": 4, "N": 29, "O": 31, "Si": 29}, "density_g_per_cm3": 2.798, "youngs_modulus_gpa": 164.676, "mean_coordination": 3.95, "mean_bond_length_angstrom": 1.701, "formation_energy_ev_per_atom": -1.966, "static_dielectric_constant": 7.094, "refractive_index": 1.78, "tauc_gap_ev": 5.131, "bulk_modulus_gpa": 109.786, "shear_modulus_gpa": 65.87, "electronic_dielectric_constant": 3.106, "hse06_gap_between_levels_at_gamma_ev": 4.862, "failures": [], "structure_from_the_learned_potential": {"cubic_cell_side_angstrom": 10.51, "positions_angstrom": {"Al": [[3.389, 2.157, 9.222], [4.342, 3.276, 1.139], [0.921, 4.029, 0.986], [2.262, 10.019, 7.7], [6.787, 3.014, 4.541], [1.795, 2.581, 6.19], [2.357, 0.401, 0.663]], "B": [[9.191, 2.751, 0.35], [9.697, 4.664, 7.072], [6.335, 2.541, 8.892], [8.948, 5.182, 0.969]], "N": [[5.323, 4.779, 7.203], [5.877, 2.897, 2.059], [2.88, 5.781, 8.441], [4.198, 4.101, 9.847], [7.482, 9.185, 4.543], [6.66, 6.741, 3.383], [9.897, 9.874, 4.105], [0.981, 1.692, 4.805], [9.33, 6.109, 1.992], [5.592, 1.467, 9.074], [9.316, 6.937, 4.263], [1.038, 0.557, 2.115], [0.743, 8.256, 2.443], [7.82, 10.379, 10.117], [2.69, 4.125, 5.306], [6.143, 0.079, 1.65], [9.688, 4.138, 0.424], [8.459, 5.542, 7.109], [2.038, 5.523, 0.722], [8.145, 2.399, 1.265], [1.611, 3.365, 9.714], [3.713, 4.409, 2.498], [5.008, 3.248, 4.879], [9.068, 0.67, 5.979], [3.291, 9.626, 1.677], [9.824, 1.855, 9.919], [9.039, 8.406, 6.605], [6.829, 7.974, 0.709], [7.452, 1.477, 3.757]], "O": [[3.624, 10.304, 6.562], [2.61, 9.127, 4.321], [1.003, 10.019, 6.469], [7.495, 5.101, 0.895], [5.653, 6.48, 9.143], [2.516, 0.502, 9.241], [4.725, 6.388, 1.158], [9.815, 3.871, 8.144], [3.411, 2.71, 7.297], [3.038, 7.095, 2.855], [7.081, 3.567, 8.686], [1.052, 5.741, 3.746], [0.893, 1.991, 7.539], [1.814, 6.664, 6.139], [0.121, 6.721, 8.127], [7.448, 3.402, 6.082], [9.81, 10.156, 8.414], [5.303, 8.486, 2.809], [0.907, 3.202, 2.476], [8.039, 7.557, 8.877], [2.244, 8.374, 8.236], [5.721, 9.09, 9.105], [8.679, 9.626, 2.02], [7.737, 4.356, 3.387], [10.449, 9.782, 0.358], [3.455, 1.857, 0.568], [4.711, 0.029, 4.012], [0.166, 4.613, 6.074], [3.061, 2.048, 3.345], [7.241, 10.403, 7.537], [4.981, 8.32, 5.338]], "Si": [[9.026, 8.454, 4.905], [9.509, 0.162, 9.897], [7.28, 3.788, 1.811], [4.249, 3.771, 6.291], [0.186, 0.333, 5.391], [4.73, 10.041, 2.446], [6.516, 10.507, 8.968], [8.784, 10.035, 7.182], [6.559, 7.743, 9.53], [0.29, 2.754, 8.808], [2.398, 8.593, 2.787], [6.17, 8.192, 4.257], [9.062, 7.072, 7.69], [2.544, 4.787, 9.787], [1.419, 5.358, 5.28], [3.652, 3.477, 3.864], [3.283, 5.872, 1.843], [1.418, 1.835, 3.163], [4.586, 5.372, 8.66], [6.91, 1.509, 2.133], [0.041, 6.807, 3.003], [5.901, 7.193, 1.875], [10.385, 9.776, 2.12], [8.277, 0.239, 4.5], [8.198, 6.022, 3.326], [1.75, 6.959, 7.763], [3.922, 9.62, 5.164], [7.406, 9.564, 1.027], [7.09, 4.461, 7.208]]}}, "structure_relaxed_by_dft": {"cubic_cell_side_angstrom": 10.497, "positions_angstrom": {"Al": [[3.378, 2.17, 9.213], [4.327, 3.281, 1.135], [0.906, 4.028, 0.97], [2.264, 10.014, 7.698], [6.8, 3.008, 4.547], [1.801, 2.578, 6.179], [2.361, 0.402, 0.661]], "B": [[9.172, 2.751, 0.344], [9.68, 4.657, 7.052], [6.323, 2.534, 8.89], [8.93, 5.187, 0.963]], "N": [[5.324, 4.776, 7.191], [5.859, 2.896, 2.054], [2.884, 5.775, 8.425], [4.191, 4.091, 9.828], [7.478, 9.161, 4.543], [6.653, 6.723, 3.396], [9.891, 9.865, 4.089], [0.988, 1.694, 4.794], [9.313, 6.103, 1.993], [5.572, 1.459, 9.049], [9.318, 6.921, 4.264], [1.032, 0.564, 2.104], [0.741, 8.245, 2.435], [7.803, 10.364, 10.098], [2.695, 4.124, 5.299], [6.118, 0.085, 1.633], [9.659, 4.14, 0.42], [8.45, 5.542, 7.096], [2.026, 5.52, 0.718], [8.127, 2.399, 1.257], [1.6, 3.365, 9.697], [3.703, 4.411, 2.492], [5.015, 3.253, 4.866], [9.063, 0.664, 5.97], [3.286, 9.614, 1.673], [9.805, 1.851, 9.902], [9.032, 8.394, 6.601], [6.835, 7.956, 0.721], [7.444, 1.47, 3.747]], "O": [[3.632, 10.293, 6.567], [2.604, 9.12, 4.321], [1.018, 10.006, 6.457], [7.458, 5.112, 0.909], [5.666, 6.458, 9.136], [2.506, 0.51, 9.236], [4.718, 6.379, 1.156], [9.797, 3.865, 8.127], [3.406, 2.714, 7.29], [3.042, 7.093, 2.858], [7.07, 3.567, 8.694], [1.063, 5.732, 3.735], [0.895, 1.988, 7.518], [1.814, 6.662, 6.132], [0.13, 6.71, 8.132], [7.453, 3.379, 6.093], [9.803, 10.148, 8.401], [5.308, 8.477, 2.8], [0.908, 3.212, 2.465], [8.045, 7.545, 8.882], [2.25, 8.372, 8.234], [5.707, 9.069, 9.105], [8.652, 9.654, 2.031], [7.735, 4.341, 3.394], [10.417, 9.76, 0.365], [3.454, 1.859, 0.565], [4.718, 0.016, 4.018], [0.167, 4.612, 6.057], [3.066, 2.043, 3.33], [7.222, 10.373, 7.518], [4.965, 8.289, 5.34]], "Si": [[9.029, 8.441, 4.9], [9.492, 0.159, 9.885], [7.261, 3.787, 1.812], [4.251, 3.768, 6.279], [0.195, 0.336, 5.384], [4.72, 10.031, 2.443], [6.499, 10.489, 8.95], [8.773, 10.024, 7.173], [6.561, 7.728, 9.53], [0.284, 2.746, 8.789], [2.392, 8.586, 2.782], [6.159, 8.183, 4.257], [9.06, 7.068, 7.688], [2.538, 4.784, 9.772], [1.423, 5.354, 5.271], [3.662, 3.471, 3.85], [3.269, 5.871, 1.839], [1.415, 1.841, 3.152], [4.587, 5.365, 8.648], [6.896, 1.507, 2.123], [0.045, 6.796, 2.994], [5.901, 7.168, 1.877], [10.366, 9.77, 2.125], [8.265, 0.232, 4.492], [8.194, 6.01, 3.335], [1.755, 6.957, 7.76], [3.917, 9.602, 5.167], [7.391, 9.557, 1.024], [7.087, 4.451, 7.208]]}}, "notes_on_the_results": {"known_limit": "Over the 6 cells of amorphous Si₇₄Al₁₈B₈ oxynitride with 48% N, 2 of the 19 B atoms have only two neighbours. The learned potential's fast quench often leaves such atoms, so boron's coordination here, and the properties that depend on it, needn't be a real glass's."}, "run_times": ["melt and quench on the learned potential PET-MAD-S 1.6 (with VASP's single points, to correct its pressure), 6 runs (98 to 103 atoms): 6,176 to 7,464 s each on 4 vCPUs (AMD EPYC).", "r²SCAN+rVV10 relaxation in VASP, 6 runs (98 to 103 atoms): 278 to 331 s each on 16 vCPUs (AMD EPYC).", "r²SCAN response to a field in VASP, 4 runs (98 to 103 atoms): 419 to 1,195 s each on 16 vCPUs (AMD EPYC, Intel Xeon).", "r²SCAN+rVV10 force constants in VASP, 4 runs (98 to 103 atoms): 364 to 573 s each on 16 vCPUs (AMD EPYC, Intel Xeon).", "r²SCAN+rVV10 elastic constants in VASP, 6 runs (98 to 103 atoms): 462 to 901 s each on 16 vCPUs (AMD EPYC, Intel Xeon).", "HSE06 levels in VASP, 4 runs (98 to 103 atoms): 67 to 135 s each on 16 vCPUs (AMD EPYC, Intel Xeon).", "r²SCAN optical spectrum in VASP, 4 runs (98 to 103 atoms): 284 to 501 s each on 16 vCPUs (AMD EPYC, Intel Xeon)."]}